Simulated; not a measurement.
{"material": "amorphous In₂O₃", "defect": "Mn in place of In", "method": "These results are calculated by density functional theory, in the hybrid HSE06 unless a key names another functional. The film is modelled by 6 periodic cells, with no surface, which were chosen from 8 for a low energy and a wide gap. First the learned potential PET-MAD-S 1.6 quenched them from the melt at about 60 K/ps, with springs to keep hot anions from pairing. r²SCAN then aged each by keeping whichever of over 100 local disturbances lowered it, and r²SCAN+rVV10 relaxed it to zero stress. Plain r²SCAN then relaxed its atoms once more. Each site is a random In atom of a cell. The film only relaxes about the defect, and isn't melted or annealed with it, so an impurity that was there during growth may be bonded otherwise. Our plane-wave PAW DFT code relaxed each charge at fixed volume and spin, first in r²SCAN (500 eV) from distorted starts and from the neighbouring charges' structures, and then in HSE06 (450 eV) from the best of those, and at some sites also from the bond that two holes make in the cell with nothing added, at the k-point (¼, ¼, ¼), with Γ too for the band edges. Spin–orbit coupling and zero-point motion are left out. Charged cells have Kumagai and Oba's correction, and vertical levels that of Gake et al., both in our own code, with the film's dielectric constants from perturbation theory in r²SCAN, at Γ in one to three of its cells. A carrier that is trapped away from the defect gets a point charge of its own, even in a neutral cell. Where such a neutral has one pair and no spin, the defect's point charge is shifted by the dipole of the ions' moves. With a distant carrier the correction is rough, and can be off by more than the error stated below.", "known_error": "In our tests, mostly on vacancies, H and main-group guests in oxides and nitrides, a site's thermodynamic level in HSE06 moved by 0.05 eV in VASP at the same structures (root mean square), by 0.2 in a cell four times as large, and by 0.2 with 60% more starts, which moved a mean of six sites by 0.1. Most hardly moved, and a few by 1 eV or more. Those starts moved HSE06's vertical levels by 0.4 eV, and formation energies in both HSE06 and r²SCAN by 0.2, apart from two sites in Si₃N₄. Where we compared them, HSE06's gaps of such cells lay from about 1.5 eV under measured ones (SiO₂ and AlN) to about 1 over (Nb₂O₅), so whether a level near an edge is in a real film's gap isn't settled.", "check_against_measurements": "In HSE06, eleven vertical levels in amorphous oxides were 0.9 eV from measured absorption, photoemission and detrapping energies (root mean square), which misses our bar of 0.6, though an absorption also has the attraction that these leave out. The error in a change was 1.2 eV, against 2.1 for predicting none. HSE06's thermodynamic levels in two silicate glasses failed against redox potentials in melts: under 80% of pairs were in order, and changes were worse than predicting none. A melt compensates each charge and these cells don't, and the errors follow the defect's charge, by about 1 eV for each unit.", "definitions": "A level is the Fermi level at which two relaxed charges are equal in energy, whatever barrier lies between them. A vertical level keeps the atoms of its first charge, and has no attraction between electron and hole. Each method's edges are its own highest filled and lowest empty levels of the same cell with nothing added. They can be tail states, and they and the film's own traps can lie on the miscoordinated atoms that a fast quench leaves. U is the level at which a charge gains an electron less that at which it loses one. It is given only at sites where every carrier is on or beside the defect, and the spin on the Mn changes in both steps with no bond between anions made or broken, so its mean needn't be the difference of the mean levels. A carrier counts as spread if under about half of it lies in a sphere of 15 atoms' volume. So small a cell can't hold a shallow, hydrogen-like state. A state with no unpaired electron is spin-restricted. Each method has its own state of each charge, which is the lowest that it found before any correction, except that one with a spread carrier has to be 0.7 eV lower to count, and one with a carrier trapped elsewhere 0.5 eV. Charges that weren't tried can be lower, as the film itself can trap further carriers. A bond is any contact within 0.45 Å of the covalent radii's sum that no third atom bridges at over 80°. But two cations, or two anions, that have two N or O neighbours in common count as bonded only if they share a filled orbital near the gap. Formation energies have the Fermi level at the method's own valence edge, and exchange atoms with δ-Mn and tetragonal In. They leave out what the glass itself gained, where undoing the defect shows a gain. If the Mn held all the change, its formal valence would be the charge plus 3. An atom's spin or share is that in its Voronoi cell. Where a state lists contacts between the film's cations, two that have an N or O neighbour in common appear only if they share a filled orbital near the gap. A real bond can be missing from that list.", "charges_tried": ["+2", "+1", "0", "−1"], "site": "4 of 6", "place_angstrom": [10.57, 0.5, 8.07], "bonds_of_the_In_that_was_there_in_r2scan": "O at 2.13, O at 2.15, O at 2.16, O at 2.16, O at 2.17, O at 2.47 Å", "the_host_cells_atoms_by_number_of_bonds_in_r2scan": {"In": {"5": 16, "6": 25, "7": 1}, "O": {"3": 15, "4": 48}}, "structure_before_relaxing_made_from_the_r2scan_host": {"lattice_angstrom": [[11.065, -0.025, -0.082], [-0.024, 11.405, -0.085], [-0.082, -0.088, 11.053]], "positions_angstrom": {"In1": [8.84, 1.53, 5.08], "In2": [5.05, 3.74, 8.71], "In3": [10.46, 8.5, 9.75], "In4": [7.04, 4.01, 0.15], "In5": [0.55, 2.25, 2.66], "In6": [8.77, 4.31, 2.78], "In7": [9.03, 1.55, -0.04], "In8": [5.13, 9.48, 7.34], "In9": [0.95, 8.67, 1.76], "In10": [2.78, 7.56, 5.02], "In11": [10.3, 5.1, -0.12], "In12": [3.5, 0.3, 2.47], "In13": [4.04, 6.33, 2.35], "In14": [6.45, 11.08, 4.79], "In15": [0.79, 10.84, 4.86], "In16": [8.68, 9.42, 6.64], "In17": [0.68, 5.56, 2.95], "In18": [6.05, 3.69, 5.42], "In19": [9.14, 5.66, 5.47], "In20": [1.12, 0.3, 11.08], "In21": [3.44, 1.23, 5.98], "In22": [7.94, 6.73, 8.48], "In23": [7.13, 9.77, 10.16], "In24": [9.36, 10.49, 2.14], "In25": [3.61, 3.4, 1.03], "In26": [8.83, 3.24, 8.22], "In27": [1.51, 9.59, 7.67], "In28": [0.26, 3.2, 5.63], "In29": [6.09, 9.17, 1.9], "In30": [4.16, 6.69, 7.74], "In31": [2.34, 1.89, 8.66], "In32": [6.37, 7.32, 4.93], "In33": [6.74, 1.19, 2.37], "In34": [3.03, 4.42, 5.59], "In35": [4.85, 0.81, 10.42], "In36": [8.91, 7.4, 1.44], "In37": [6.61, 1.07, 7.85], "In38": [2.28, 6.29, -0.33], "In39": [5.52, 6.6, 10.56], "In40": [0.46, 5.95, 7.73], "In41": [3.27, 9.35, 10.58], "O42": [2.46, 5.11, 1.43], "O43": [6.79, 9.26, 5.71], "O44": [5.92, 10.83, 8.83], "O45": [1.77, 0.32, 7.19], "O46": [2.2, 1.81, 1.49], "O47": [1.46, 8.16, 10.7], "O48": [3.85, 5.66, 9.51], "O49": [8.24, 0.14, 3.56], "O50": [5.25, 4.88, 1.05], "O51": [11.07, 9.81, 3.15], "O52": [3.38, 8.84, 8.47], "O53": [11.06, 6.64, 1.18], "O54": [1.44, 3.82, 3.94], "O55": [8.21, 5.45, 1.16], "O56": [10.47, 10.43, 6.42], "O57": [7.01, 3.02, 7.22], "O58": [8.24, 7.32, 6.39], "O59": [6.63, 5.13, 9.47], "O60": [3.58, 2.87, 10.08], "O61": [9.71, 6.15, 3.46], "O62": [7.8, 11.31, 0.62], "O63": [2.48, 11.9, 4.15], "O64": [3.86, 5.81, 4.33], "O65": [0.76, 5.15, 9.63], "O66": [1.99, 7.34, 3.07], "O67": [10.56, 0.79, 1.21], "O68": [7.02, 8.07, 0.27], "O69": [0.31, 10.41, 9.38], "O70": [11.19, 5.28, 5.73], "O71": [10.65, 3.9, 1.74], "O72": [10.04, 2.18, 6.87], "O73": [2.97, 0.06, 9.98], "O74": [0.15, 7.96, 7.95], "O75": [4.93, 11.21, 6.18], "O76": [8.68, 1.02, 8.98], "O77": [7.92, 2.69, 1.58], "O78": [5.33, 7.76, 3.17], "O79": [5.12, 10.16, 11.28], "O80": [4.01, 7.57, 0.57], "O81": [4.88, 1.68, 1.44], "O82": [0.49, 1.75, 9.63], "O83": [9.27, 5.19, 7.66], "O84": [5.41, 10.93, 2.96], "O85": [4.22, 2.85, 4.88], "O86": [8.98, 3.46, 10.27], "O87": [7.91, 0.17, 6.43], "O88": [4.85, 4.81, 6.9], "O89": [4.44, 1.85, 7.85], "O90": [9.27, 6.75, 10.09], "O91": [8.03, 8.84, 2.69], "O92": [10.06, 9.13, 0.68], "O93": [2.37, 6.24, 6.73], "O94": [9.25, 3.55, 4.64], "O95": [10.9, 1.33, 4.36], "O96": [4.63, 7.86, 6.05], "O97": [5.95, 7.7, 8.6], "O98": [6.3, 2.27, 9.95], "O99": [6.77, 1.96, 4.41], "O100": [7.1, 5.35, 4.65], "O101": [8.53, 9.07, 8.74], "O102": [2.01, 3.03, 6.82], "O103": [2.29, 10.34, 1.26], "O104": [1.96, 9.29, 5.66], "Mn105": [10.57, 0.5, 8.07]}}, "gap_in_hse06_ev": 2.11, "gap_in_r2scan_ev": 1.12, "levels": [{"charges": "+2/+1", "above_valence_edge_in_hse06_ev": 2.13, "below_conduction_edge_in_hse06_ev": -0.01, "above_valence_edge_in_r2scan_ev": 0.59, "notes_on_hse06": ["Here it lies above the conduction edge, so charge +1 is at best metastable.", "Here a carrier lies mainly on the film's atoms beyond the defect's first neighbours at charge +2, in a trap that the film has anyway or that the defect made."]}, {"charges": "+1/0", "above_valence_edge_in_hse06_ev": 1.49, "below_conduction_edge_in_hse06_ev": 0.62, "above_valence_edge_in_r2scan_ev": 1.33}, {"charges": "0/−1", "above_valence_edge_in_hse06_ev": 2.77, "below_conduction_edge_in_hse06_ev": -0.66, "notes_on_hse06": ["Here it lies above the conduction edge, so charge −1 is at best metastable."]}, {"charges": "+2/0", "above_valence_edge_in_hse06_ev": 1.81, "below_conduction_edge_in_hse06_ev": 0.3, "above_valence_edge_in_r2scan_ev": 0.96, "notes_on_hse06": ["Here a carrier lies mainly on the film's atoms beyond the defect's first neighbours at charge +2, in a trap that the film has anyway or that the defect made."]}], "vertical_levels": [{"from_charge": "0", "to_charge": "+1", "above_valence_edge_in_hse06_ev": 0.09, "below_conduction_edge_in_hse06_ev": 2.03}, {"from_charge": "−1", "to_charge": "0", "above_valence_edge_in_hse06_ev": 1.31, "below_conduction_edge_in_hse06_ev": 0.8}], "u_by_charge_in_hse06_ev": {"0": 1.28}, "states_in_hse06": [{"charge": "+2", "unpaired_electrons": 4, "carriers": "some trapped elsewhere in the film", "lowest_of_the_charges_tried_at_fermi_levels": "below 1.81 eV", "formation_energy_in_r2scan_ev": -2.35, "correction_included_in_hse06_ev": 0.29, "bonds_of_the_added_Mn": "O at 1.89, O at 1.90, O at 1.93, O at 2.02, O at 2.23 Å", "new_bonds_between_anions": ["O85–O99 at 1.44 Å"], "atoms_with_most_spin": [{"atom": "Mn105", "spin": 3.78}], "trapped_pairs": [{"what": "two holes, in a new bond", "mainly_on": [{"atom": "O85", "from_the_added_atom_angstrom": 6.4, "bonds": "O at 1.44, In at 2.19, In at 2.22 Å"}, {"atom": "O99", "from_the_added_atom_angstrom": 6.4, "bonds": "O at 1.44, In at 2.15, In at 2.27 Å"}]}], "other_minima": [{"uncorrected_energy_over_this_in_hse06_ev": 1.58, "unpaired_electrons": 2}, {"uncorrected_energy_over_this_in_hse06_ev": 1.58, "unpaired_electrons": 4}], "unpaired_electrons_tried_in_either_method": [0, 2, 4], "starts": {"HSE06": 5, "r²SCAN": 18}, "largest_force_ev_per_angstrom": 0.011, "relaxed_positions_of_atoms_that_moved_over_0.15_angstrom": {"In1": [9.06, 1.26, 5.31], "In2": [5.38, 3.42, 8.69], "In4": [6.88, 4.12, 0.37], "In6": [8.73, 4.34, 2.97], "In7": [8.7, 1.67, -0.03], "In8": [5.18, 9.28, 7.65], "In9": [0.82, 8.67, 1.94], "In11": [10.2, 5.12, 0.0], "In14": [6.75, 10.39, 4.72], "In16": [9.07, 9.22, 6.61], "In18": [6.77, 3.87, 5.78], "In19": [9.19, 5.73, 5.64], "In20": [0.99, 0.41, 11.09], "In21": [3.81, 0.8, 5.95], "In23": [7.76, 10.01, 10.18], "In24": [9.23, 10.65, 2.11], "In25": [3.51, 3.4, 0.89], "In26": [9.12, 3.42, 8.08], "In27": [1.67, 9.63, 7.67], "In28": [0.54, 2.94, 5.88], "In29": [6.0, 9.34, 1.76], "In30": [4.21, 6.33, 7.5], "In31": [2.55, 1.69, 8.58], "In32": [6.06, 7.14, 4.66], "In33": [6.56, 1.33, 2.58], "In34": [3.33, 4.15, 5.31], "In35": [4.93, 0.72, 10.55], "In36": [8.66, 7.56, 1.17], "In37": [6.82, 0.66, 7.89], "In38": [2.21, 6.38, -0.45], "In39": [5.37, 6.71, 10.36], "In40": [0.61, 6.04, 7.72], "In41": [3.04, 9.42, 10.7], "O42": [2.34, 5.14, 1.33], "O43": [7.33, 8.58, 5.56], "O44": [6.0, 10.65, 9.14], "O45": [2.16, 0.16, 7.11], "O47": [1.28, 8.18, 10.99], "O48": [3.69, 5.77, 9.36], "O49": [8.14, 0.33, 3.69], "O50": [5.06, 4.88, 1.12], "O51": [10.86, 9.87, 3.19], "O52": [3.42, 8.93, 8.67], "O53": [10.72, 6.84, 1.44], "O54": [1.46, 3.83, 4.11], "O56": [10.66, 10.53, 6.56], "O57": [7.26, 2.61, 7.43], "O58": [9.67, 7.22, 6.91], "O59": [6.46, 5.06, 9.64], "O60": [3.71, 2.84, 9.94], "O61": [10.09, 5.66, 3.89], "O62": [7.56, 11.43, 0.83], "O63": [2.65, 11.65, 4.16], "O64": [4.1, 5.77, 4.25], "O65": [0.6, 5.24, 9.7], "O67": [10.39, 0.93, 1.19], "O68": [6.85, 8.26, 0.08], "O70": [10.62, 4.46, 6.8], "O72": [10.15, 1.84, 7.06], "O74": [0.84, 7.89, 8.39], "O75": [5.32, 10.79, 6.23], "O76": [8.68, 0.41, 9.25], "O77": [7.8, 2.8, 1.75], "O78": [5.16, 7.91, 3.01], "O79": [4.58, 10.38, 11.74], "O80": [3.9, 7.58, 0.45], "O82": [0.56, 1.64, 9.38], "O83": [8.0, 5.08, 7.26], "O84": [5.49, 10.98, 3.17], "O85": [4.46, 2.38, 4.59], "O87": [8.02, -0.21, 6.38], "O88": [4.99, 4.48, 6.8], "O89": [4.73, 1.55, 7.84], "O91": [7.92, 8.99, 2.59], "O92": [9.59, 9.39, 0.36], "O93": [2.34, 5.93, 6.45], "O94": [8.64, 3.24, 4.82], "O97": [5.95, 7.44, 8.38], "O98": [6.45, 2.18, 10.23], "O99": [5.89, 2.47, 4.42], "O100": [7.29, 5.52, 4.53], "O101": [8.59, 8.89, 8.63], "O102": [2.43, 2.79, 6.66], "O103": [1.95, 10.44, 1.31], "O104": [1.76, 9.06, 5.65], "Mn105": [10.65, 0.39, 8.23]}}, {"charge": "+1", "unpaired_electrons": 3, "carriers": "on or beside the defect", "formation_energy_in_r2scan_ev": -1.76, "correction_included_in_hse06_ev": 0.06, "bonds_of_the_added_Mn": "O at 1.88, O at 1.89, O at 1.93, O at 1.95, O at 2.00, O at 2.02 Å", "atoms_with_most_spin": [{"atom": "Mn105", "spin": 3.03}], "other_minima": [{"uncorrected_energy_over_this_in_hse06_ev": 0.45, "unpaired_electrons": 3, "carriers": "some away from the defect"}], "unpaired_electrons_tried_in_either_method": [1, 3], "starts": {"HSE06": 2, "r²SCAN": 11}, "largest_force_ev_per_angstrom": 0.018, "relaxed_positions_of_atoms_that_moved_over_0.15_angstrom": {"In21": [3.5, 1.33, 5.85], "In26": [8.9, 3.11, 8.19], "In36": [8.88, 7.41, 1.29], "In37": [6.41, 1.03, 7.67], "O45": [1.52, 0.33, 7.31], "O56": [10.41, 10.58, 6.58], "O61": [9.78, 6.03, 3.56], "O69": [0.23, 10.54, 9.29], "O70": [11.17, 5.14, 5.88], "O72": [10.2, 1.99, 6.95], "O76": [9.12, 0.86, 8.94], "O82": [0.51, 1.69, 9.45], "O102": [2.09, 2.92, 6.7], "Mn105": [10.77, 0.52, 8.1]}}, {"charge": "0", "unpaired_electrons": 4, "carriers": "on or beside the defect", "lowest_of_the_charges_tried_at_fermi_levels": "above 1.81 eV", "formation_energy_in_r2scan_ev": -0.43, "bonds_of_the_added_Mn": "O at 1.92, O at 1.95, O at 1.97, O at 1.98, O at 2.24 Å", "atoms_with_most_spin": [{"atom": "Mn105", "spin": 3.8}], "unpaired_electrons_tried_in_either_method": [0, 2, 4], "starts": {"HSE06": 1, "r²SCAN": 11}, "largest_force_ev_per_angstrom": 0.01, "relaxed_positions_of_atoms_that_moved_over_0.15_angstrom": {"In26": [8.96, 3.17, 8.24], "In36": [8.87, 7.44, 1.28], "In37": [6.74, 1.07, 7.95], "O45": [1.9, 0.26, 7.11], "O56": [10.46, 10.56, 6.53], "O61": [9.79, 6.04, 3.59], "O69": [0.26, 10.51, 9.26], "O70": [11.18, 5.13, 5.89], "O72": [10.15, 2.0, 6.94], "O75": [4.84, 11.05, 6.06], "O82": [0.47, 1.67, 9.43], "O104": [1.83, 9.21, 5.63]}}, {"charge": "−1", "unpaired_electrons": 5, "carriers": "on or beside the defect", "correction_included_in_hse06_ev": 0.17, "bonds_of_the_added_Mn": "O at 2.13, O at 2.14, O at 2.16, O at 2.18, O at 2.18 Å", "atoms_with_most_spin": [{"atom": "Mn105", "spin": 4.64}], "other_minima": [{"uncorrected_energy_over_this_in_hse06_ev": 0.22, "unpaired_electrons": 5, "carriers": "some away from the defect"}, {"uncorrected_energy_over_this_in_hse06_ev": 0.22, "unpaired_electrons": 3, "carriers": "some away from the defect"}], "unpaired_electrons_tried_in_either_method": [1, 3, 5], "starts": {"HSE06": 4, "r²SCAN": 14}, "largest_force_ev_per_angstrom": 0.013, "relaxed_positions_of_atoms_that_moved_over_0.15_angstrom": {"O45": [1.91, 0.29, 7.14]}}]}